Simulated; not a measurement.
{"formula": "MgPd4Ga3", "space_group": "R-3m", "property": "optical response and colour of a metal", "method": {"name": "r²SCAN", "program": "dft", "known_error": "In our tests on 21 metals, its reflectance near 633 nm missed the measured one by 4 percentage points in the median, but by 19 to 28 in copper, TiN and AuAl₂, and in an earlier test by 38 in VN."}, "notes": ["The spectrum is that of independent particles, without local fields or spin–orbit coupling. The free electrons' damping isn't calculated, but taken as 0.1 eV. The transitions between bands are smeared by 0.1 eV, and their lifetimes, which would smooth peaks and dips, are left out.", "A reflectance is a flat surface's at normal incidence, and the colour is that of its mirror reflection in daylight. They and ε are means over polarisations. The film is free-standing and has that mean ε, and the sunlight is AM1.5G. The sphere is far smaller than the wavelength, and a value for a range is a mean over photon energy.", "The lowest plasmon is taken as the first energy at which ε₁ rises through zero with an ε₂ under 2, or under 5 if that zero is sharp. The strongest peak of energy loss can lie far higher. Over 8 eV ε₁ often grazes zero, so the plasmon can be many eV wide, and another zero could have counted. Its energy hasn't been tested against measurement."], "caution": "The crystal's structure or ground state is in some doubt; see the notes after the results.", "structure": {"cell": {"a": 4.372, "c": 21.38}, "sites": [["Mg", "3a", 0, 0, 0], ["Pd", "6c", 0, 0, 0.1297], ["Pd", "6c", 0, 0, 0.3816], ["Ga", "3b", 0, 0, 0.5], ["Ga", "6c", 0, 0, 0.2552]], "relaxed_in": "r²SCAN", "starting_structure": "a calculated one from the Alexandria database"}, "values": {"unscreened_plasma_energy_of_free_electrons_eV": 6.52, "least_unscreened_plasma_energy_over_polarisations_eV": 4.86, "polarisation_of_plasmon_and_onset": "across c", "lowest_plasmon_eV": 12.88, "interband_onset_eV": null, "reflectance_percent": {"450 nm": 37, "550 nm": 40, "633 nm": 72, "650 nm": 78}, "permittivity_at_633_nm": {"ε1": -6.5, "ε2": 3.5}, "interband_ε2": {"0.5 eV": 109, "0.75 eV": 37, "1 eV": 12, "1.25 eV": 5.3, "1.5 eV": 3.1, "2 eV": 3.2, "3 eV": 7.3, "5 eV": 7.3}, "plasmonic_quality_−ε1/ε2_at_633_nm": 1.8, "colour_CIELAB": {"L*": 74, "a*": 18, "b*": 12, "C*": 21}, "sunlight_absorbed_by_an_opaque_piece_percent": 28, "daylight_through_a_10_nm_film_percent": 57, "width_of_hyperbolic_range_eV": 0.0, "absorption_of_a_small_sphere_in_water_um2_per_um3": {"400 to 700 nm": 33, "700 to 1350 nm": 1.8}, "mean_interband_ε2_from_800_to_2500_nm": 24}, "ground_state": {"method": "r²SCAN", "program": "dft", "energy_above_hull_meV_per_atom": 31, "magnetic_order": "none"}, "notes_on_the_results": {"notes": ["The free electrons' plasma energy is 6.52 eV (7.2 across c and 4.9 along c). The plasmon is given for light polarised across c, where the crystal conducts best. That polarisation's ε₁ first rises through zero at 2.53 eV, but with an ε₂ of 6.8 that is too damped to count as a plasmon. The lowest zero that is sharp, or has little loss, is the plasmon at 12.88 eV.", "Up to 8 eV, the mean ε₂ of the transitions between bands has a local peak of 8.1 at 3.7 eV. For light polarised across c, the ε₂ of the transitions between bands is already over 1 at 0.3 eV, the lowest energy that is looked at, so no onset is given. A clear window, in which it stays under 1 just above the plasmon, is looked for only where the plasmon lies under 5 eV.", "Between 0.5 and 5 eV, a small sphere of it in water absorbs with its most prominent peak at 2.08 eV, where its cross-section for each volume is 52 μm² per μm³ and ε is −4.1 + 4.1i. The sphere's plasmon needs ε₁ near −3.5 and a small ε₂.", "From 6.84 eV to 7.12 eV, ε₁ is negative for one polarisation and positive for another, and that is the widest of several such stretches. But to count as hyperbolic it has to be larger in size than ε₂ in both, and no such range is 0.05 eV wide. Within that stretch it comes nearest at 6.96 eV, where ε is 0.17 + 5.8i across c and −0.98 + 5.9i along c.", "The remaining notes are on the crystal's structure and ground state.", "Another structure of this formula, one built by analogy with a form of Pd₄Ga₃Al, in space group R3, lies 18 meV per atom below the crystal."]}, "run_times": {"this_property": ["r²SCAN single point with independent-particle optics (8 atoms, 500 k-points, 119 bands, k·p interpolation between the k-points): 69 s on 4 vCPUs (AMD EPYC)."]}}